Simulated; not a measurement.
{"formula": "Cs2RbAg3Bi2", "space_group": "R-3m", "property": "spin–orbit splittings at the band edges", "method": {"name": "r²SCAN with spin–orbit coupling", "program": "dft", "known_error": "In our tests on 11 semiconductors with no atom heavier than tellurium, r²SCAN's split-off energies were typically 5% under the measured ones (in Carrier and Wei, arXiv:cond-mat/0403409), while its gaps are usually too narrow, and its spin splittings have had only one test against measurement (Sakano et al., arXiv:1205.3005)."}, "notes": ["The bands, and so the gap, were made self-consistent with spin–orbit coupling, with no atom moved.", "The crystal has an inversion, which with time reversal keeps every level twofold, so no band's spins are split.", "Coordinates of k are in the reciprocal axes of the conventional cell.", "The remaining notes are on the crystal's structure and ground state.", "The gap in r²SCAN+rVV10 is typically 20 to 30% too narrow, by our tests.", "With spin–orbit coupling a gap in r²SCAN+rVV10 is usually too narrow, so it needn't be nearer the real one than the gap without."], "structure": {"cell": {"a": 6.612, "c": 23.22}, "sites": [["Cs", "6c", 0, 0, 0.4161], ["Rb", "3a", 0, 0, 0], ["Ag", "9d", 0.5, 0, 0.5], ["Bi", "6c", 0, 0, 0.2541]], "relaxed_in": "r²SCAN+rVV10", "starting_structure": "a calculated one from the Open Quantum Materials Database"}, "values": {"r²SCAN_gap_without_the_coupling_eV": 1.38, "r²SCAN_gap_with_the_coupling_eV": 1.18, "valence_top_at": "near k = (0.17, 0.42, 1)", "conduction_bottom_at": "zone-boundary point k = (0, 0, 1.5)", "valence_spin_splitting_meV": 0, "valence_spin_splitting_coefficient_α_eV_Å": 0, "conduction_spin_splitting_meV": 0, "conduction_spin_splitting_coefficient_α_eV_Å": 0}, "ground_state": {"method": "r²SCAN+rVV10", "program": "dft", "energy_above_hull_meV_per_atom": 40, "magnetic_order": "none"}, "notes_on_the_results": {"notes": ["Without the coupling, neither edge is a threefold level that lies clear of the other bands, so no split-off energy is given."]}, "run_times": {"this_property": ["r²SCAN single point, 2 runs (8 atoms): 5 s (36 k-points) and 12 s (196 k-points) on 4 vCPUs (Intel Xeon).", "r²SCAN single point with band energies, 3 runs (8 atoms, 36 k-points): from 10 s (bands at 18 k-points) to 17 s (bands at 40 k-points) on 4 vCPUs (Intel Xeon), summing to 38 s.", "r²SCAN+SOC single point with band energies (8 atoms, 36 k-points, with a search for the band edges over many further k-points): 10 s on 16 vCPUs (Intel Xeon).", "Together these used 6.3 vCPU-minutes."]}}